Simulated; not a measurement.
{"formula": "ZnGa2Te3S", "space_group": "P1", "property": "Raman spectrum", "method": {"name": "harmonic modes at Γ, from force constants by displacements in r²SCAN+rVV10, and Born charges and Raman tensors by perturbation theory in r²SCAN, with Placzek's formula for a powder's areas at 532 nm and 300 K, off resonance", "program": "The DFT code, with our own scripts for the modes, their symmetries and their areas", "known_error": "In our tests on 40 insulators, half of 110 measured Raman lines were met within 1.4%, and nine in ten within 7%; the line of largest area was the one that is measured strongest in 8 of 10 crystals (whose spectra we took from memory), and no efficiency was set against a measured one."}, "notes": ["Strongest means of largest area. Widths aren't calculated, and a narrow line may stand taller.", "Only a few kinds of bond are examined in naming a mode's motion, so it may also stretch others.", "Stability away from Γ wasn't calculated.", "The values leave out spin–orbit coupling.", "The remaining notes are on the crystal's structure and ground state.", "The gap in r²SCAN+rVV10 is typically 20 to 30% too narrow, by our tests.", "With spin–orbit coupling a gap in r²SCAN+rVV10 is usually too narrow, so it needn't be nearer the real one than the gap without."], "caution": "Some of these results are doubtful; see the notes after them.", "values": {"lines_allowed_by_symmetry": 18, "strongest_line_cm-1": 106, "strongest_line_percent_of_area": 40, "strongest_line_efficiency_1e-9_per_cm_per_sr": 7200, "total_efficiency_1e-9_per_cm_per_sr": 18000, "lines": [{"frequency_cm-1": 65, "symmetry": "A", "area_percent_of_strongest": 10, "kinetic_energy_and_motion": "Te 63%, Zn 20%"}, {"frequency_cm-1": 71, "symmetry": "A", "area_percent_of_strongest": 8, "kinetic_energy_and_motion": "Te 61%, Ga 19%, Zn 15%"}, {"frequency_cm-1": 80, "symmetry": "A", "area_percent_of_strongest": 5, "kinetic_energy_and_motion": "Te 54%, Ga 27%, Zn 17%"}, {"frequency_cm-1": 86, "symmetry": "A", "area_percent_of_strongest": 19, "kinetic_energy_and_motion": "Te 54%, Ga 23%, Zn 22%"}, {"frequency_cm-1": 96, "symmetry": "A", "area_percent_of_strongest": 6, "kinetic_energy_and_motion": "Te 48%, Ga 33%"}, {"frequency_cm-1": 106, "symmetry": "A", "area_percent_of_strongest": 100, "kinetic_energy_and_motion": "Te 82%, Ga 17%"}, {"frequency_cm-1": 143, "symmetry": "A", "area_percent_of_strongest": 24, "kinetic_energy_and_motion": "Te 34%, S 27%, Zn 24%"}, {"frequency_cm-1": 155, "symmetry": "A", "area_percent_of_strongest": 42, "kinetic_energy_and_motion": "Te 58%, Ga 20%"}, {"frequency_cm-1": 167, "symmetry": "A", "area_percent_of_strongest": 7, "kinetic_energy_and_motion": "Te 53%, Zn 30%"}, {"frequency_cm-1": 172, "symmetry": "A", "area_percent_of_strongest": 4, "kinetic_energy_and_motion": "Zn 43%, Te 42%"}, {"frequency_cm-1": 177, "symmetry": "A", "area_percent_of_strongest": 4, "kinetic_energy_and_motion": "Zn 49%, Te 44%"}, {"frequency_cm-1": 192, "symmetry": "A", "area_percent_of_strongest": 5, "kinetic_energy_and_motion": "Ga 61%, Te 38%"}, {"frequency_cm-1": 204, "symmetry": "A", "area_percent_of_strongest": 3, "kinetic_energy_and_motion": "Ga 67%, Te 33%"}, {"frequency_cm-1": 212, "symmetry": "A", "area_percent_of_strongest": 2, "kinetic_energy_and_motion": "Ga 69%, Te 24%"}, {"frequency_cm-1": 218, "symmetry": "A", "area_percent_of_strongest": 1, "kinetic_energy_and_motion": "Ga 74%, Te 25%"}, {"frequency_cm-1": 245, "symmetry": "A", "area_percent_of_strongest": 6, "kinetic_energy_and_motion": "S 50%, Ga 27%, Zn 22%"}, {"frequency_cm-1": 305, "symmetry": "A", "area_percent_of_strongest": 2, "kinetic_energy_and_motion": "S 76%, Ga 20%; stretches Ga–S and Zn–S"}, {"frequency_cm-1": 317, "symmetry": "A", "area_percent_of_strongest": "<1", "kinetic_energy_and_motion": "S 81%, Ga 19%; stretches Ga–S"}], "optical_modes_by_where_symmetry_allows_them": {"Raman and infrared": "18A"}, "mean_electronic_permittivity": 8.31}, "structure": {"cell": {"a": 5.817, "b": 5.843, "c": 6.986, "alpha": 114.53, "beta": 113.03, "gamma": 91.38}, "sites": [["Zn", "1a", 0, 0, 0], ["Ga", "1a", 0.5345, 0.5364, 0.0028], ["Ga", "1a", 0.7601, 0.3014, 0.5267], ["Te", "1a", 0.147, 0.1331, 0.7376], ["Te", "1a", 0.3871, 0.8898, 0.2806], ["Te", "1a", 0.9236, 0.4291, 0.2779], ["S", "1a", 0.6452, 0.6459, 0.7617]], "relaxed_in": "r²SCAN+rVV10", "starting_structure": "a calculated one from the Open Quantum Materials Database"}, "ground_state": {"method": "r²SCAN+rVV10", "program": "dft", "energy_above_hull_meV_per_atom": 29, "magnetic_order": "none"}, "notes_on_the_results": {"notes": ["In the vibration at 106 cm⁻¹, with the largest move of an atom taken as 0.1 Å, the first-order changes of length include +0.01 to +0.03 Å for Ga–S (2.32 Å long), +0.01 to +0.03 Å for Ga–Te (2.61 to 2.63 Å long) and 0.00 to +0.04 Å for Zn–Te (2.63 to 2.66 Å long, and changing most at 2.64).", "For the three strongest lines, the sites with at least 15% of the kinetic energy are: Te3 (40%), Te2 (39%) and Ga2 (16%) in the A line at 106 cm⁻¹; Te1 (24%), Te2 (17%) and Te3 (17%) in the A line at 155 cm⁻¹; S (27%), Zn (24%) and Te1 (22%) in the A line at 143 cm⁻¹. An element's sites are numbered in the structure's order.", "With a least direct gap of only 1.65 eV in r²SCAN+rVV10, the Raman strengths are rough, and in our test a gap of 1.2 eV gave ZnO the wrong strongest line. They grow fast as a gap narrows, so any error in the gap shows in them, and a laser of 2.33 eV that is near the real gap, or above it, gives other strengths, by resonance.", "Polar modes are given at their transverse frequencies, with only the Raman area that is scattered within about 15 cm⁻¹ of those. Their longitudinal and oblique waves scatter at other frequencies, up to 340 cm⁻¹, and are left out of the lines, the total and the shares."]}, "run_times": {"this_property": ["r²SCAN+rVV10 finite-difference Γ-point phonons with their ground state (7 atoms, 96 k-points): 2.1 min on 16 vCPUs (AMD EPYC).", "r²SCAN DFPT permittivity and Born charges with their ground state (7 atoms, 96 k-points, 294-point k-mesh for the density and further k-points of its own for the field's response): 91 s on 16 vCPUs (AMD EPYC).", "r²SCAN DFPT Raman tensors and χ⁽²⁾ with their ground state (7 atoms, 4×4×4 k-mesh, 448-point k-mesh for the density and further k-points of its own for the field's response): 20 min on 16 vCPUs (Intel Xeon).", "Together these used 6.4 vCPU-hours."]}}